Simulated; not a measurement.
{"formula": "Na2Sc2TiS6", "space_group": "C2/m", "property": "Bader charges", "method": {"name": "r²SCAN, with Bader's analysis of the density", "program": "our DFT code", "known_error": "In our tests on over 100 crystals, our DFT code's and VASP's mean charges of an element differed by 0.01 e in the median, and by about 0.3 e at most, in perchlorates, where our DFT code's match a calculation with all the electrons."}, "notes": ["A Bader charge is not an oxidation state: in a salt it's usually smaller, and in an alloy it also counts how the atoms share the space.", "Our own script averages the atoms' charges, and gives any maximum of the density on a bond between two like atoms of a non-metal or metalloid to those atoms.", "The remaining notes are on the crystal's structure and ground state.", "The gap in r²SCAN is typically 20 to 30% too narrow, by our tests."], "structure": {"cell": {"a": 6.355, "b": 10.924, "c": 7.009, "beta": 107.79}, "sites": [["Na", "4g", 0, 0.1697, 0], ["Sc", "4h", 0, 0.3331, 0.5], ["Ti", "2c", 0, 0, 0.5], ["S", "4i", 0.2467, 0, 0.2905], ["S", "8j", 0.2311, 0.1598, 0.711]], "relaxed_in": "r²SCAN", "starting_structure": "a calculated one from the Alexandria database"}, "values": {"mean_charges_e": {"Na": 0.87, "Sc": 1.87, "Ti": 1.92, "S": -1.23}, "mean_basin_volumes_Å3": {"Na": 9.3, "Sc": 9.9, "Ti": 8.9, "S": 30.5}}, "ground_state": {"method": "r²SCAN", "program": "our DFT code", "energy_above_hull_meV_per_atom": 18, "magnetic_order": "none"}, "run_times": {"this_property": ["Our DFT code, r²SCAN single point with Bader charges (11 atoms, 180 k-points): 25 s on 4 vCPUs (Intel Xeon)."]}}